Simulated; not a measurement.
{"formula": "SrLa2Ga2", "space_group": "P4/mbm", "property": "electric field gradients and quadrupole couplings", "method": {"name": "r²SCAN", "program": "dft", "known_error": "These runs use the DFT code's usual PAW data, as the ground state did."}, "notes": ["The gradients are for atoms at rest. Vzz is the tensor's principal value of largest size. A coupling is the size of eQVzz/h, for the isotope's tabulated quadrupole moment Q (Stone, IAEA, INDC(NDS)-0833, 2021).", "The gradients are those of the magnetic state, whose order, uneven filling of the orbitals or slight distortion can give a site a gradient or an asymmetry that the structure's symmetry forbids. Where it makes a site's atoms differ, the largest is given. An NQR line leaves out the hyperfine field of that order, which would split it."], "caution": "Some of these results are doubtful; see the notes after them.", "values": {"sites": {"Sr": {"Vzz_1e21_V_per_m2": 8.7, "asymmetry": 0.0, "isotope": "87Sr", "quadrupole_coupling_size_MHz": 64.2, "highest_NQR_line_MHz": 10.7}, "La": {"Vzz_1e21_V_per_m2": 15.9, "asymmetry": 0.07, "isotope": "139La", "quadrupole_coupling_size_MHz": 79.1, "highest_NQR_line_MHz": 16.9}, "Ga": {"Vzz_1e21_V_per_m2": -1.16, "asymmetry": 0.43, "Vzz_axis": "at right angles to c", "isotope": "69Ga", "quadrupole_coupling_size_MHz": 4.81, "highest_NQR_line_MHz": 2.47}}}, "structure": {"cell": {"a": 8.273, "c": 4.542}, "sites": [["Sr", "2a", 0, 0, 0], ["La", "4h", 0.1677, 0.6677, 0.5], ["Ga", "4g", 0.3866, 0.8866, 0]], "relaxed_in": "r²SCAN", "starting_structure": "a calculated one from the Alexandria database"}, "ground_state": {"method": "r²SCAN", "program": "dft", "energy_above_hull_meV_per_atom": null, "magnetic_order": "antiferromagnetic"}, "notes_on_the_results": {"notes": ["At Sr and La, a coarser mesh of k-points may change the gradient by up to a quarter, or by 0.04 × 10²¹ V/m² where it is small.", "The remaining notes are on the crystal's structure and ground state.", "Only some starts reach its moments, and DFT often gives such a metal moments that the real one lacks, so this one's may not be real.", "We don't give the energy above the hull, which is in doubt."]}, "run_times": {"this_property": ["r²SCAN single point with electric field gradients (20 atoms, 320 k-points, spin-polarised): 84 s on 16 vCPUs (Intel Xeon).", "r²SCAN single point with electric field gradients on a coarser k-mesh as a check (20 atoms, 150 k-points, spin-polarised): 5.2 min on 4 vCPUs (Intel Xeon).", "Together these used 43 vCPU-minutes."]}}